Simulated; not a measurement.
{"formula": "(CH3NH3)2KRuBr6", "space_group": "P-3m1", "property": "relaxed structure and formation energy", "method": {"name": "r²SCAN+rVV10", "program": "dft", "known_error": "On molecular and organic crystals with hydrogen in our tests, none with a Hubbard U, it put 14 formation energies 0.1 eV per atom below their measured enthalpies, and made volumes 5% too small, on average. Its competing phases and elements may have used any of our builds. Put on one zero, their energies agreed within 0.13 meV per atom in nine of ten, but about one magnetic run in fifty ended in another state."}, "notes": ["A learned potential took the relaxation's first steps, and DFT finished it. No distortion of lower symmetry was looked for, except any that an order of spins or orbitals brings, so the crystal may be unstable against one.", "The hull is built from a list of measured and predicted phases of these elements, in the same method. Most of those were relaxed by a learned potential and then loosely by DFT, which in a few left the potential's cell as it was.", "In our tests the cohesive energies of 22 transition metals missed by 0.4 eV per atom on average, and a compound carries its elements' errors in proportion.", "The formation energy leaves out zero-point energy, which matters with so much hydrogen, and in our tests those of compounds rich in N–H bonds lay 0.06 to 0.19 eV per atom below their measured enthalpies.", "An organic compound can lie far above the hull and still keep, since its bonds change only over high barriers.", "A label such as H1 counts that element's sites, in the structure's order.", "Our list of phases has no other structure of this formula, so none was compared.", "Without a U, the gap in r²SCAN+rVV10 of a compound with moments on an open d shell can be several times too narrow.", "The calculation leaves out spin–orbit coupling, which is strong on Ru, and can change or remove the moments, and with them the order and any gap.", "r²SCAN+rVV10 can choose the wrong magnetic order, or give one to a crystal that really has none."], "caution": "Some of these results are doubtful; see the notes after them.", "structure": {"cell": {"a": 7.3, "c": 7.631}, "sites": [["K", "1a", 0, 0, 0], ["Ru", "1b", 0, 0, 0.5], ["C", "2d", "1/3", "2/3", 0.1289], ["N", "2d", "1/3", "2/3", 0.3247], ["H", "6i", 0.4088, 0.5912, 0.3742], ["H", "6i", 0.4146, 0.5854, 0.083], ["Br", "6i", 0.1646, 0.8354, 0.6884]], "relaxed_in": "r²SCAN+rVV10", "before_relaxation": {"source": "a calculated one from the Open Quantum Materials Database", "space_group": "P-3m1", "cell": {"a": 7.402, "c": 7.652}, "sites": [["K", "1a", 0, 0, 0], ["Ru", "1b", 0, 0, 0.5], ["C", "2d", "1/3", "2/3", 0.1334], ["N", "2d", "1/3", "2/3", 0.3283], ["H", "6i", 0.4084, 0.5916, 0.3785], ["H", "6i", 0.414, 0.586, 0.0868], ["Br", "6i", 0.1633, 0.8367, 0.6876]]}}, "values": {"formation_energy_eV_per_atom": -0.534, "energy_above_hull_meV_per_atom": 54, "cohesive_energy_eV_per_atom": 3.43, "band_gap_eV": 0.52, "gap_is_direct": false, "least_direct_gap_eV": 0.61, "density_g_per_cm3": 3.22, "volume_Å3_per_atom": 14.68, "magnetic_order": "ferromagnetic", "kind_of_order_is_decided_in_this_method": false, "net_moment_μB_per_formula_unit": 1.0, "dimensions_of_bonding": 1, "is_polar": false, "nearest_neighbours_Å": {"N–H": 1.03, "C–H": 1.09, "Ru–Br": 2.53, "K–Br": 3.16}, "neighbours": {"K": "6 Br at 3.16 Å", "Ru": "6 Br at 2.53 Å [RuBr₆ octahedron]", "C": "3 H at 1.09 Å and 1 N at 1.49 Å", "N": "3 H at 1.03 Å and 1 C at 1.49 Å", "H1": "1 N at 1.03 Å, facing 2 Br at 2.91 Å (N–H···Br 130°)", "H2": "1 C at 1.09 Å", "Br": "1 Ru at 2.53 Å and 1 K at 3.16 Å"}, "shortest_distances_of_other_pairs_Å": {"K–Ru": 3.82}, "lowest_mixture_of_other_formulas": [{"formula": "NH4Br", "space_group": "P-43m", "share_of_atoms": 0.5, "formation_energy_eV_per_atom": -0.6, "structure_is_from": "the Materials Project"}, {"formula": "CH4", "space_group": "I-43m", "share_of_atoms": 0.208, "formation_energy_eV_per_atom": -0.258, "structure_is_from": "the Materials Project"}, {"formula": "K3Ru2Br9", "space_group": "P6_3/m", "share_of_atoms": 0.194, "formation_energy_eV_per_atom": -1.089, "structure_is_by_analogy": true}, {"formula": "RuBr3", "space_group": "Pmmn", "share_of_atoms": 0.056, "formation_energy_eV_per_atom": -0.405, "structure_is_from": "the Materials Project"}, {"formula": "C", "share_of_atoms": 0.042}], "energy_above_that_mixture_meV_per_atom": 54}, "notes_on_the_results": {"notes": ["Another state ties with parallel spins, which are shown by convention.", "The strongest bonds, judged by their lengths, form chains and separate CH₃NH₃ groups, and the shortest contact between those is H–H at 2.50 Å. That joins two of one kind of part, and not parts of different kinds. Between atoms other than H it is N–Br at 3.50 Å.", "The formation energy is relative to bcc K, hcp Ru, graphite, N₂ molecules, H₂ molecules and solid Br₂.", "The magnetic order is undecided, since the lowest states are too close to rank with confidence. The spins lie 7.3 Å or more apart and hardly couple, so they would be paramagnetic at all but the lowest temperatures.", "A distortion to a lower symmetry strains the crystal by up to 0.2% and shifts atoms by up to 0.02 Å, which is averaged out in the structure that is given.", "The band gap is indirect, from M to Γ. Both edges of the gap belong to the minority spin. The least direct gap within one spin lies at M."]}, "run_times": {"relaxation_and_ground_state": ["The learned potential PET-MAD, first guess at the structure, which DFT may not use (24 atoms): 13 s on 4 vCPUs (Intel Xeon).", "r²SCAN+rVV10 single point (24 atoms, 36 k-points, spin-polarised): 64 s on 4 vCPUs (Intel Xeon).", "r²SCAN+rVV10 single point, 3 runs (spin-polarised, light settings): from 5 s (24 atoms, 4×4×4 k-mesh) to 24 s (48 atoms, 32 k-points) on 16 vCPUs, summing to 45 s.", "r²SCAN+rVV10 relaxation, 2 runs (24 atoms, spin-polarised): 76 s (336 k-points, 2 steps) and 2.3 min (5×5×5 k-mesh, 8 steps) on 16 vCPUs (Intel Xeon).", "r²SCAN+rVV10 single point (24 atoms, 4×4×4 k-mesh, light settings): 10 s on 4 vCPUs (Intel Xeon).", "r²SCAN+rVV10 single point, 16 runs (spin-polarised): from 8 s (24 atoms, 48 k-points, light settings) to 43 s (48 atoms, 24 k-points, light settings) on 16 vCPUs, summing to 5.9 min.", "r²SCAN+rVV10 relaxation, 6 runs (spin-polarised): from 34 s (24 atoms, 120 k-points, 2 steps) to 69 s (24 atoms, 60 k-points, 14 steps) on 16 vCPUs (Intel Xeon), summing to 4.8 min.", "r²SCAN+rVV10 single point with band energies, 2 runs (24 atoms, 5×5×5 k-mesh, spin-polarised): 21 s (bands at 109 k-points) and 94 s (bands at 10 k-points) on 16 vCPUs (Intel Xeon).", "Together these used 4.6 vCPU-hours."]}}